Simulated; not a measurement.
{"formula": "Rb3Tl2PaO6", "space_group": "P-3m1", "property": "relaxed structure and formation energy", "method": {"name": "r²SCAN", "program": "dft", "known_error": "On compounds of Pa to Cm in our tests, with or without rVV10, it missed over 50 measured formation enthalpies by 0.07 to 0.08 eV per atom and 147 volumes by 2.2% on average. Its competing phases and elements may have used any of our builds. Put on one zero, their energies agreed within 0.13 meV per atom in nine of ten, but about one magnetic run in fifty ended in another state."}, "notes": ["A learned potential took the relaxation's first steps, and DFT finished it. No distortion of lower symmetry was looked for, except any that an order of spins or orbitals brings, so the crystal may be unstable against one.", "The values with spin–orbit coupling rest on a further run, with no atom moved. All the others leave it out. With Pa to Cm we haven't tested the coupling's effect on the formation energy against measurement, and it can differ much between functionals and between programs.", "The hull is built from a list of measured and predicted phases of these elements, in the same method. Most of those were relaxed by a learned potential and then loosely by DFT, which in a few left the potential's cell as it was.", "In our tests the cohesive energies of Th to Cm missed by up to 1 eV per atom.", "Without spin–orbit coupling, which lowers free atoms of Tl, Pb, Bi and Po, the cohesive energy is too high.", "A label such as Rb1 counts that element's sites, in the structure's order.", "The formation energy is relative to bcc Rb, hcp Tl, tetragonal Pa and O₂ molecules.", "Our list of phases has no other structure of this formula, so none was compared.", "Few compounds of Pa have been made, so a missing competing phase is likelier than usual.", "Protactinium has no stable isotope, so this crystal is radioactive."], "caution": "Some of these results are doubtful; see the notes after them.", "structure": {"cell": {"a": 6.323, "c": 7.384}, "sites": [["Rb", "1a", 0, 0, 0], ["Rb", "2d", "1/3", "2/3", 0.3505], ["Tl", "2d", "1/3", "2/3", 0.8203], ["Pa", "1b", 0, 0, 0.5], ["O", "6i", 0.1584, 0.8416, 0.6715]], "relaxed_in": "r²SCAN", "before_relaxation": {"source": "a calculated one from the Alexandria database", "space_group": "P-3m1", "cell": {"a": 6.425, "c": 7.481}, "sites": [["Rb", "1a", 0, 0, 0], ["Rb", "2d", "1/3", "2/3", 0.3492], ["Tl", "2d", "1/3", "2/3", 0.8156], ["Pa", "1b", 0, 0, 0.5], ["O", "6i", 0.1567, 0.8433, 0.67]]}}, "values": {"formation_energy_eV_per_atom": -1.933, "energy_above_hull_meV_per_atom": 109, "cohesive_energy_eV_per_atom": 4.42, "band_gap_eV": 0.0, "states_at_fermi_level_per_eV_per_atom": 0.16, "unenhanced_sommerfeld_coefficient_mJ_per_K2_per_mol_of_atoms": 0.38, "density_g_per_cm3": 6.45, "volume_Å3_per_atom": 21.3, "magnetic_order": "none", "formation_energy_with_spin_orbit_eV_per_atom": -1.94, "band_gap_with_spin_orbit_eV": 0.0, "states_at_fermi_level_with_spin_orbit_per_eV_per_atom": 0.1, "dimensions_of_bonding": 3, "is_polar": false, "nearest_neighbours_Å": {"Pa–O": 2.15, "Tl–O": 2.21, "Rb–O": 2.98}, "neighbours": {"Rb1": "6 O at 2.98 Å", "Rb2": "9 O (3 at 3.05 and 6 at 3.17 Å)", "Tl": "3 O at 2.21 Å [TlO₃ trigonal pyramid]", "Pa": "6 O at 2.15 Å [PaO₆ octahedron]", "O": "1 Pa at 2.15 Å, 1 Tl at 2.21 Å and 4 Rb (1 at 2.98, 1 at 3.05 and 2 at 3.17 Å)"}, "shortest_distances_of_other_pairs_Å": {"Rb–Tl": 3.47, "Rb–Pa": 3.69}, "lowest_mixture_of_other_formulas": [{"formula": "RbPaO3", "space_group": "Pm-3m", "share_of_atoms": 0.417, "formation_energy_eV_per_atom": -3.357, "structure_is_from": "the Materials Project"}, {"formula": "RbTlO2", "space_group": "R-3m", "share_of_atoms": 0.333, "formation_energy_eV_per_atom": -1.12, "structure_is_from": "the Materials Project"}, {"formula": "RbTlO", "space_group": "C2/m", "share_of_atoms": 0.25, "formation_energy_eV_per_atom": -1.078, "structure_is_from": "the Materials Project"}], "energy_above_that_mixture_meV_per_atom": 109}, "notes_on_the_results": {"notes": ["The states at the Fermi level are averaged over about 0.1 eV. Its bands overlap so little that this average may be what gives it most of them, so they and the Sommerfeld coefficient are only rough.", "Through its 3 O, Tl shares corners with 3 Pa. Through its 6 O, Pa shares corners with 6 Tl. That count leaves out Rb.", "No moments survive from a start with parallel spins.", "It has no gap, as the valence and conduction bands overlap, by at least 0.20 eV.", "With spin–orbit coupling it has no gap, as the valence and conduction bands overlap by at least 0.03 eV. Without it there is none, as they overlap by at least 0.20 eV. The two overlaps come from different k-points, so a change in them needn't all be the coupling's.", "Its bands, in r²SCAN, touch or overlap only slightly, and that functional can close a real gap."]}, "run_times": {"relaxation_and_ground_state": ["The learned potential PET-MAD, first guess at the structure, which DFT may not use (12 atoms): 15 s on 4 vCPUs (AMD EPYC).", "r²SCAN single point, 4 runs (12 atoms): from 6 s (100 k-points, light settings) to 14 s (448 k-points) on 4 vCPUs (AMD EPYC), summing to 36 s.", "r²SCAN relaxation (12 atoms, 144 k-points, 6 steps): 8 s on 16 vCPUs (AMD EPYC).", "r²SCAN single point with band energies, 2 runs (12 atoms, 243 k-points): 6 s (bands at 117 k-points) and 10 s (bands at 379 k-points) on 16 vCPUs (AMD EPYC).", "r²SCAN single point with band energies, 2 runs (12 atoms, 243 k-points): 9 s (bands at 15 k-points) and 12 s (bands at 27 k-points) on 4 vCPUs (AMD EPYC).", "r²SCAN single point with density of states (12 atoms, 100 k-points, 800-point k-mesh for the density of states): 7 s on 16 vCPUs (AMD EPYC).", "r²SCAN+SOC single point with density of states (12 atoms, 100 k-points, 800-point k-mesh for the density of states): 42 s on 16 vCPUs (AMD EPYC).", "r²SCAN+SOC single point with band energies (12 atoms, 100 k-points, bands at 12 k-points): 7 s on 16 vCPUs (AMD EPYC).", "Together these used 26 vCPU-minutes."]}}